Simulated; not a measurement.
{"conductor": "Ru2Al3 (Os2Al3 type)", "space_group": "I4/mmm (139)", "shape": "a free-standing wire along [100]", "atoms_in_the_bare_cut's_repeat": "Al19Ru13", "nominal_diameter_nm_at_r²SCAN's_lattice": 1.34, "series": ["The wires of Ru2Al3 (Os2Al3 type) along [100]", "Conductors' bare wires of about 1.25 nm in diameter"], "about": "The ballistic conductance counts the channels that are open along the current, with the atoms at rest. It's the most that this perfect periodic structure could pass, with ideal contacts, and isn't a resistivity: a real line conducts far less once it's longer than a mean free path, and roughness can scatter its surface's states most.", "method": "Plane-wave PAW DFT in VASP, in r²SCAN, PBEsol and RPBE, at 450 eV, with the datasets Al and Ru_pv, about 11 Å of vacuum and no dipole correction. The structure is r²SCAN's, and in PBEsol and RPBE it's scaled evenly to that method's own bulk volume, without being relaxed again. The self-consistent run, which gives the work function, has a Gaussian smearing of 0.06 eV, and k-points that span 60 Å or more. In its fixed potential we took the bands and their slopes at 63 k-points in r²SCAN, on a mesh that is 3 times as fine near the Fermi level. Our own script then continued each level linearly across its cell of that mesh, found the chemical potential at 300 K, and averaged the number of open channels over the electrons' energies. The bulk's values are calculated likewise, along the same direction. The nominal diameter and cross-section are those of a cylinder that holds the conductor's atoms at the bulk's mean volume for an atom. The excess energy is at 0 K, over as much of the bulk crystal as its atoms make, with the rest as Ru metal. That is a lower bound, as the conductor may form a richer compound before it can stand beside that element. 1 fΩ m² is 10⁻¹⁵ Ω m², and one quantum is 77.5 µS.", "structure_found_by": "Of the round cuts of about this diameter through the crystal, we took the one that breaks the fewest bonds for its girth and keeps near the formula, by a count of bonds and not by DFT. It keeps r²SCAN's bulk lattice along its axis, in the shortest repeat. PBEsol relaxed all its atoms, both as cut and from a shaken start with no symmetry. The shaken one ended no lower, to within 9 meV, so r²SCAN then relaxed the other. Longer repeats and other packings weren't searched, so it needn't be the lowest form, and a real wire might reconstruct or break up. r²SCAN's relaxation has 0.1 eV of smearing, and k-points that span 80 Å or more. With those it also tried a start with parallel moments and one with mixed signs. The cell is 0.007 eV lower with moments, so it was relaxed again with them, and the other methods start from those. Each method's final run also started from larger moments, whose state is taken, with no further relaxation, if it's over 3 meV lower. Another magnetic order may be lower still.", "tests": "Our sums gave free electrons' exact conductance within 1% in one, two and three dimensions, but they can miscount at a node or a small gap, usually upwards, unless the mesh there is very fine. Several metals' bulk conductances are within about 1% of those that a second code, our DFT code, gave by another method, and CoSi's and CuAl2's within 3%. A finer mesh moved most tested bulks' by at most about 1%. In six wires, of Cu, Ru, Mo, NiAl, CoSi and NbAs, a cutoff of 600 eV, 5 Å more vacuum or denser k-points in the self-consistent run moved r²SCAN's conductance by at most 1.3%, its excess energy by 0.2% and its work function by 0.09 eV (2%). Two other settings matter more. ", "lab_check": "The conductance hasn't been checked against measurements. The work functions missed our check, on 24 clean faces of ten elements, in films of 1.5 nm or more, against Derry, Kern and Worth's recommended values (as arXiv:1902.07811 quotes them). On average r²SCAN's were 0.28 eV (5.9%) off, PBEsol's 0.20 eV (4.2%) and RPBE's 0.41 eV (8.7%), mostly too low, where our mark was 5%. Their changes between faces were 38 to 43% off, against a mark of 35%, though about 89% had the right sign.", "doubts": ["Some of these results are doubtful; see the notes after them."], "results": {"r²SCAN": {"ballistic_conductance_along": {"[100]": {"in_quanta_of_2e2_over_h": 11.4, "per_area_of_the_cross_section_per_fOhm_m2": 0.629, "the_bulk's_per_fOhm_m2": 0.488, "over_the_bulk's": 1.29, "quanta_with_the_chemical_potential_shifted_by_eV": {"-0.2": 12.0, "-0.1": 12.9, "+0.1": 11.1, "+0.2": 11.9}, "percent_in_the_up_spin": 50, "conductivity_over_the_bulk's_if_all_states_had_one_lifetime": 1.03}}, "density_of_states_at_the_chemical_potential_per_eV_and_atom_of_the_conductor": 0.363, "the_bulk's_density_of_states": 0.234, "work_function_eV": 4.32, "excess_energy_eV_per_atom": 0.605, "excess_energy_per_nominal_surface_J_m2": 2.4, "moments_in_the_atoms'_spheres_muB": {"least": -0.22, "most": 0.25, "sum": 0.02}, "another_state_of_the_spins": {"from": "larger starting moments", "the_cell's_energy_over_the_state_above_eV": 0.0, "moments_muB": {"least": -0.01, "most": 0.25, "sum": 0.54}}}, "PBEsol": {"lengths_scaled_by": 0.9988, "ballistic_conductance_along": {"[100]": {"in_quanta_of_2e2_over_h": 11.7, "per_area_of_the_cross_section_per_fOhm_m2": 0.646, "the_bulk's_per_fOhm_m2": 0.493, "over_the_bulk's": 1.31, "quanta_with_the_chemical_potential_shifted_by_eV": {"-0.2": 12.3, "-0.1": 13.1, "+0.1": 11.4, "+0.2": 12.8}, "percent_in_the_up_spin": 51, "conductivity_over_the_bulk's_if_all_states_had_one_lifetime": 0.989}}, "density_of_states_at_the_chemical_potential_per_eV_and_atom_of_the_conductor": 0.489, "the_bulk's_density_of_states": 0.255, "work_function_eV": 4.34, "excess_energy_eV_per_atom": 0.618, "excess_energy_per_nominal_surface_J_m2": 2.46, "moments_in_the_atoms'_spheres_muB": {"least": 0.0, "most": 0.1, "sum": 0.13}}, "RPBE": {"lengths_scaled_by": 1.0128, "ballistic_conductance_along": {"[100]": {"in_quanta_of_2e2_over_h": 11.5, "per_area_of_the_cross_section_per_fOhm_m2": 0.618, "the_bulk's_per_fOhm_m2": 0.478, "over_the_bulk's": 1.29, "quanta_with_the_chemical_potential_shifted_by_eV": {"-0.2": 12.2, "-0.1": 12.8, "+0.1": 11.5, "+0.2": 12.6}, "percent_in_the_up_spin": 51, "conductivity_over_the_bulk's_if_all_states_had_one_lifetime": 0.996}}, "density_of_states_at_the_chemical_potential_per_eV_and_atom_of_the_conductor": 0.482, "the_bulk's_density_of_states": 0.265, "work_function_eV": 4.18, "excess_energy_eV_per_atom": 0.521, "excess_energy_per_nominal_surface_J_m2": 2.01, "moments_in_the_atoms'_spheres_muB": {"least": 0.0, "most": 0.13, "sum": 0.17}, "another_state_of_the_spins": {"from": "larger starting moments", "the_cell's_energy_over_the_state_above_eV": 0.001, "moments_muB": "none"}}, "PBEsol+SOC": {"no_result": "It's magnetic in PBEsol, and we added spin–orbit coupling only where there are no moments."}}, "agreement_on_the_conductance_per_area": {"[100]": {"range_across_methods_as_percent_of_their_mean": 4, "it_is": "above the bulk's in every method"}}, "inside_the_wire": {"about": "In r²SCAN. The shares of the conductance along [100] weigh each state by its projections on the atoms' spheres, which favour d orbitals.", "a_bond_joins_atoms_of_the_ideal_cut_within_A": 3.18, "percent_of_the_bulk's_bonds_lost": 19, "mean_change_in_a_bond's_length_percent": -1.0, "widest_distance_across_between_nuclei_A": 12.6, "percent_of_atoms_that_lost_a_bond": 62, "percent_of_the_conductance_on_those": 84}, "structure_in_r²SCAN": {"repeat_A": [[3.076, 0.0, 0.0]], "currents'_directions": {"[100]": [1.0, 0.0, 0.0]}, "atoms_A": [["Al", 0.0, 6.408, 11.814], ["Al", 1.538, 4.894, 10.328], ["Al", 1.538, 7.96, 10.297], ["Ru", 0.0, 6.414, 9.03], ["Ru", 1.538, 4.888, 13.067], ["Ru", 1.538, 7.889, 13.072], ["Al", 0.0, 3.354, 11.846], ["Al", 0.0, 9.484, 11.9], ["Ru", 0.0, 3.362, 9.123], ["Al", 0.0, 6.352, 14.583], ["Al", 1.538, 4.798, 7.58], ["Ru", 0.0, 9.582, 9.095], ["Al", 1.538, 7.841, 7.519], ["Al", 1.538, 1.827, 10.354], ["Al", 0.0, 3.345, 14.532], ["Ru", 1.538, 1.789, 13.036], ["Al", 0.0, 9.263, 14.678], ["Al", 1.538, 11.118, 10.331], ["Ru", 0.0, 6.238, 6.009], ["Ru", 1.538, 4.778, 15.994], ["Ru", 1.538, 10.859, 13.328], ["Ru", 1.538, 7.795, 16.067], ["Al", 1.538, 1.833, 7.67], ["Ru", 0.0, 3.218, 6.165], ["Al", 0.0, 0.254, 11.768], ["Al", 1.538, 10.587, 7.353], ["Ru", 0.0, 9.233, 6.013], ["Ru", 0.0, 0.364, 9.147], ["Al", 0.0, 6.254, 17.265], ["Al", 0.0, 12.414, 12.262], ["Al", 1.538, 4.638, 4.868], ["Al", 1.538, 7.765, 4.774]], "their_moments_muB": [0.0, 0.0, 0.0, 0.0, 0.0, -0.01, 0.0, 0.0, 0.01, -0.01, 0.0, 0.0, 0.0, 0.0, 0.0, -0.01, 0.0, 0.0, 0.01, 0.25, -0.01, 0.13, 0.0, 0.24, 0.0, 0.0, 0.0, -0.01, -0.01, 0.0, 0.0, 0.0]}, "notes_on_the_results": {"doubts": ["It has moments in r²SCAN, unlike the bulk in these runs. r²SCAN tends to overestimate a metal's moments, so they may be too large or spurious.", "Its moments gain only 7 meV, on few k-points, and weren't checked on denser ones, which removed some such gains in other wires.", "In r²SCAN and RPBE two starts ended in different states of the spins. "]}, "run_times": ["r²SCAN relaxation of a bulk crystal, in VASP, 4 runs (2 to 5 atoms): 24 to 888 s each on 16 vCPUs (AMD EPYC, Intel Xeon).", "r²SCAN bands of a bulk crystal, in VASP (5 atoms): 6,323 s on 32 vCPUs (AMD EPYC).", "PBEsol relaxation of a bulk crystal, in VASP, 4 runs (2 to 5 atoms): 9 to 304 s each on 16 vCPUs (AMD EPYC, Intel Xeon).", "PBEsol bands of a bulk crystal, in VASP (5 atoms): 2,374 s on 32 vCPUs (AMD EPYC).", "RPBE relaxation of a bulk crystal, in VASP, 4 runs (2 to 5 atoms): 18 to 398 s each on 16 vCPUs (AMD EPYC, Intel Xeon).", "RPBE bands of a bulk crystal, in VASP (5 atoms): 2,535 s on 32 vCPUs (AMD EPYC).", "PBEsol bands with spin–orbit coupling of a bulk crystal, in VASP (5 atoms): 25,404 s on 32 vCPUs (AMD EPYC).", "PBEsol relaxation of a wire, in VASP, 2 runs (32 atoms): 910 to 1,208 s each on 32 vCPUs (AMD EPYC).", "r²SCAN relaxation of a wire, in VASP, 2 runs (32 atoms): 1,085 to 1,655 s each on 32 vCPUs (AMD EPYC, Intel Xeon).", "r²SCAN single point of a wire, in VASP, 3 runs (32 atoms): 1,490 to 2,185 s each on 32 vCPUs (AMD EPYC, Intel Xeon).", "r²SCAN bands of a wire, in VASP (32 atoms): 5,520 s on 32 vCPUs (AMD EPYC).", "r²SCAN single point of a bulk crystal, in VASP, 2 runs (2 to 5 atoms): 54 to 1,617 s each on 16 vCPUs (AMD EPYC, Intel Xeon).", "PBEsol bands of a wire, in VASP (32 atoms): 3,821 s on 32 vCPUs (AMD EPYC).", "PBEsol single point of a wire, in VASP (32 atoms): 419 s on 32 vCPUs (AMD EPYC).", "PBEsol single point of a bulk crystal, in VASP, 2 runs (2 to 5 atoms): 17 to 467 s each on 16 vCPUs (AMD EPYC, Intel Xeon).", "RPBE bands of a wire, in VASP (32 atoms): 2,934 s on 32 vCPUs (AMD EPYC).", "RPBE single point of a wire, in VASP (32 atoms): 696 s on 32 vCPUs (AMD EPYC).", "RPBE single point of a bulk crystal, in VASP, 2 runs (2 to 5 atoms): 26 to 1,191 s each on 16 vCPUs (AMD EPYC, Intel Xeon)."]}